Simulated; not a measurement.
{"formula": "CsPd2Bi2", "space_group": "C2/m", "property": "vacancy", "of": {"defect": "Bi vacancy", "charge": 0}, "method": {"name": "r²SCAN+rVV10 supercell, relaxed in a fixed cell", "program": "dft", "known_error": "In 25 pure metals the vacancy's energy was 0.3 eV from the measured one on average and up to 1.1 eV off; no alloy or metallic compound was checked, and of magnetic compounds only two oxides, whose O vacancies were 0.3 and 0.9 eV too high."}, "notes": ["It is in a supercell of 60 atoms that repeats every 13.1 Å.", "In the compound the chemical potential of Bi is at most its element's, and wherever it is lower, the vacancy costs less by as much.", "The values leave out spin–orbit coupling."], "structure": {"cell": {"a": 6.389, "b": 7.339, "c": 6.997, "beta": 111.22}, "sites": [["Cs", "2a", 0, 0, 0], ["Pd", "4h", 0, 0.1979, 0.5], ["Bi", "4i", 0.3783, 0, 0.6692]], "relaxed_in": "r²SCAN+rVV10", "starting_structure": "a calculated one from the Alexandria database"}, "values": {"formation_energy_with_its_atom_put_in_its_element_eV": 1.73, "the_same_with_no_atom_moved_eV": 2.17, "element_as": "rhombohedral Bi (space group R-3m)", "change_of_net_moment_muB": 0.0}, "ground_state": {"method": "r²SCAN+rVV10", "program": "dft", "energy_above_hull_meV_per_atom": 18, "magnetic_order": "none"}, "notes_on_the_results": {"notes": ["Relaxing moves the nearest atoms: 4 Pd by between 0.35 Å inwards and 0.09 Å outwards.", "A learned potential (PET-OMat) gave DFT its first guess, and found no other low minimum by pushing the atoms around this vacancy. From the undistorted crystal, DFT reached the same energy."]}, "run_times": {"this_property": ["The learned potential PET-OMat, relaxations of a supercell with a vacancy (59 atoms, 1 defect position): 42 s on 16 vCPUs (Intel Xeon).", "r²SCAN+rVV10 relaxation in a fixed cell, 3 runs (2×2×2 k-mesh): from 32 s (59 atoms, 5 steps) to 84 s (60 atoms, 6 steps) on 16 vCPUs, summing to 2.7 min.", "r²SCAN+rVV10 single point, 8 runs: from 10 s (5 atoms, 960 k-points) to 4.3 min (60 atoms, 80 k-points) on 16 vCPUs, summing to 11 min.", "r²SCAN+rVV10 single point (5 atoms, 96 k-points): 15 s on 4 vCPUs (Intel Xeon).", "Together these used 4.0 vCPU-hours.", "Its runs, timed or not, include those on the perfect crystal, but not any shared ones behind its element's energy."]}}